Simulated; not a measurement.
{"formula": "ScMn6Sn6", "space_group": "P6/mmm", "property": "surface energy and work function", "of": {"face": "(1 0 -1 1)", "termination": "2 Sn, with 3 Mn at 0.38 Å beneath it as cut"}, "method": {"name": "r²SCAN on a slab", "program": "dft", "known_error": "In our r²SCAN tests on four faces of Fe and Ni, work functions were 0.25 to 1.0 eV too low, and Fe's mean surface energy matched measurement; other magnets' are untested."}, "notes": ["The slab was started in the crystal's magnetic order, and no other was tried at the face.", "The surface stress is rough: in our test on one face of a metal, it went from 0.8 to 1.9 N/m with the mesh and the thickness.", "The moments are sizes, for each element's outermost atoms, however deep those lie. Each is within a sphere whose radius is about 0.4 of its atom's shortest bond, so a change in that bond at the face changes the value by that alone.", "The cut breaks 17.5 Mn–Sn (2.75 to 2.86 Å), 17.5 Sn–Sn (3.04 to 3.55 Å), 7.0 Mn–Mn (2.77 Å) and 3.5 Sc–Sn (3.18 Å) bonds per nm², for the two new faces together.", "The slab is bare and stoichiometric. A learned potential (PET-OMat) chose its cut and starting positions, from which r²SCAN relaxed it. A reconstruction may have been missed, and no other thickness was tried.", "The values leave out spin–orbit coupling.", "The remaining notes are on the crystal's structure and ground state.", "r²SCAN can give a metal moments that are too large, or that the real one lacks, and can choose the wrong order.", "r²SCAN's large moments on Mn made several metals' volumes over 5% too large in our tests."], "caution": "The crystal's structure or ground state is in some doubt; see the notes after the results.", "values": {"surface_energy_J_per_m2": 0.95, "work_function_eV": 4.35, "tensile_surface_stress_averaged_over_directions_N_per_m": 1.0, "outer_atoms_move_out_from_slab_middle_A": {"Sn": {"least": -0.05, "greatest": 0.09}}, "moment_within_spheres_of_topmost_atoms_μB": {"Mn": 3.97}, "their_moment_within_spheres_in_the_crystal_μB": {"Mn": 3.5}}, "structure": {"cell": {"a": 5.57, "c": 9.061}, "sites": [["Sc", "1a", 0, 0, 0], ["Mn", "6i", 0.5, 0, 0.2466], ["Sn", "2c", "1/3", "2/3", 0], ["Sn", "2d", "1/3", "2/3", 0.5], ["Sn", "2e", 0, 0, 0.3324]], "relaxed_in": "r²SCAN", "starting_structure": "a calculated one from the Materials Project", "slab": {"atoms": 52, "thickness_A": 17.1, "surface_cell": {"a": 5.58, "b": 10.59, "gamma": 105.3}}}, "ground_state": {"method": "r²SCAN", "program": "dft", "energy_above_hull_meV_per_atom": 3, "magnetic_order": "antiferromagnetic", "kind_of_order_is_decided_in_this_method": false}, "notes_on_the_results": {"notes": ["The remaining notes are on the crystal's structure and ground state.", "The magnetic order is undecided, since the lowest states are too close to rank with confidence.", "In its magnetic order, a distortion strains the crystal by up to 0.7% and shifts atoms by up to 0.03 Å, which is averaged out in the structure that is given."]}, "run_times": {"this_property": ["The learned potential PET-OMat, first guess at the structure, which DFT may not use (26 atoms): 13 s on 4 vCPUs (AMD EPYC).", "The learned potential PET-OMat, screening and relaxations of candidate slabs, 3 runs (at most 96 atoms): from 40 s (1 face) to 88 s (6 faces) on 16 vCPUs, summing to 2.9 min.", "r²SCAN relaxation in a fixed cell (52 atoms, 28 k-points, spin-polarised, cell with vacuum, 5 steps): 2.4 min on 16 vCPUs (AMD EPYC).", "r²SCAN relaxation in a fixed cell (78 atoms, 16 k-points, spin-polarised, cell with vacuum, 5 steps): 2.8 min on 32 vCPUs (AMD EPYC).", "r²SCAN single point, 2 runs (spin-polarised): 8 s (26 atoms, 480 k-points) and 9 s (52 atoms, 60 k-points, cell with vacuum) on one H100 GPU.", "r²SCAN single point (78 atoms, 36 k-points, spin-polarised, cell with vacuum): 6.3 min on 32 vCPUs (Intel Xeon).", "r²SCAN single point, 2 runs (26 atoms, spin-polarised): 2.6 min (504 k-points) and 3.8 min (480 k-points) on 16 vCPUs (AMD EPYC).", "r²SCAN relaxation in a fixed cell (52 atoms, 28 k-points, spin-polarised, cell with vacuum, 6 steps): 7.1 min on 16 vCPUs (AMD EPYC).", "r²SCAN single point (52 atoms, 60 k-points, spin-polarised, cell with vacuum): 6.2 min on 16 vCPUs (AMD EPYC).", "Together these used 12 vCPU-hours and 17 s of an H100.", "These runs were for 3 cuts of its faces together."]}}